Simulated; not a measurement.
{"formula": "La8Rh5Ag", "space_group": "I-4", "property": "orbital make-up of the electronic states", "method": {"name": "r²SCAN, with Löwdin's projections of the states", "program": "our DFT code", "known_error": "In our tests on 61 crystals, our DFT code and VASP agreed within 0.05 eV on a centre and 1 point on a share nine times in ten, but another choice of orbitals often changes a share by 10 to 60% of itself, and typically moves a centre by 0.1 eV, or by 0.3 for an early metal's d and 0.7 for a metal's p."}, "notes": ["Our DFT code projects the states on free atoms' orbitals, made orthogonal by Löwdin's method, and our own script averages over energy, so counts and shares are approximate.", "A shell's centre is the mean energy of the middle 80% of its filled states, over all its element's atoms, and its marks are the means around their 10% and 90% points. Its count includes its share of the bonds, so a formally empty shell has one too.", "Energies are from the Fermi level, and states are counted down to −12 eV, or −17 for La 5d. A shell may have gaps between its marks, so its centre is a mean and needn't be a level. Weight in a distant band can pull a mark far out, and the centre too.", "Densities of states are of both spins, and are converged to about 5%, except beside narrow peaks and in dips. Those at the Fermi level are averaged over about 0.1 eV, so beside a steep edge they take in its tail.", "The rest of the states lies in shells that aren't named, such as most elements' outer s, or in no orbital, as between the atoms. Most metals' empty p shells aren't projected on, so their neighbours' counts and shares take in part of that weight.", "The d shell of La is wide enough to take in part of the neighbours' states, so its weight in the filled states and at the Fermi level can be too high.", "The f shell of La is empty in the free atom, so its count is mixed in from other states, and its weight in the filled states and at the Fermi level depends much on the projection."], "structure": {"cell": {"a": 9.176, "c": 8.892}, "sites": [["La", "8g", 0.052, 0.2979, 0.9238], ["La", "8g", 0.0611, 0.1833, 0.3286], ["Rh", "2a", 0, 0, 0], ["Rh", "8g", 0.1352, 0.2446, 0.6241], ["Ag", "2c", 0, 0.5, 0.25]], "relaxed_in": "r²SCAN", "starting_structure": "a calculated one from the Alexandria database"}, "values": {"filled_shells": {"La 5d": {"electrons_per_atom": 2.1, "centre_eV": -2.06, "lower_mark_eV": -3.4, "upper_mark_eV": -0.4}, "La 4f": {"electrons_per_atom": 0.2, "centre_eV": -1.99, "lower_mark_eV": -3.0, "upper_mark_eV": -0.4}, "Rh 4d": {"electrons_per_atom": 8.4, "centre_eV": -2.46, "lower_mark_eV": -3.1, "upper_mark_eV": -1.8}, "Ag 4d": {"electrons_per_atom": 9.7, "centre_eV": -5.6, "lower_mark_eV": -5.7, "upper_mark_eV": -5.5}}, "states_at_the_fermi_level_per_eV_per_atom": 0.28, "mean_states_per_eV_per_atom_in_ranges_from_the_fermi_level": {"−1.5 to 0 eV": 0.47, "−0.3 to 0 eV": 0.57, "0 to 0.3 eV": 0.69, "0 to 1.5 eV": 1.11}, "shares_at_the_fermi_level_percent": {"La 5d": 61, "Rh 4d": 10, "La 4f": 7, "the rest": 21}, "states_at_the_fermi_level_per_eV_per_atom_of_its_element": {"La 5d": 0.3, "La 4f": 0.033, "Rh 4d": 0.082, "Ag 4d": 0.019}}, "ground_state": {"method": "r²SCAN", "program": "our DFT code", "energy_above_hull_meV_per_atom": 4, "magnetic_order": "none"}, "notes_on_the_results": {"notes": ["Within 1.5 eV of the Fermi level the density of states, per eV and atom and averaged over about 0.1 eV, is highest (1.58) at +1.45 eV. Within 1.5 eV of the Fermi level it is lowest (0.073) at −1.15 eV."]}, "run_times": {"this_property": ["Our DFT code, r²SCAN single point with density of states (14 atoms, 6×6×6 k-mesh, 11×11×11 k-mesh for the density of states): 2.2 min on 16 vCPUs (AMD EPYC)."]}}